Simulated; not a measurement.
{"formula": "GaN", "space_group": "F-43m", "property": "relaxed structure and ground state", "method": {"name": "rVV10", "program": "VASP 6.6.1", "in_general": "The crystal is relaxed with density functional theory in VASP, a plane-wave PAW code, using rVV10, a nonlocal van der Waals functional, with spin. DFT starts from a learned potential's guess (PET-MAD or PET-OMat) where that lies near the starting structure, and from the starting structure too where the guess goes far. A few collinear magnetic orders are tried wherever a moment survives, and the relaxation keeps the starting symmetry unless such an order lowers it. All this is at 0 K, for perfectly ordered crystals, without zero-point energy, spin–orbit coupling or a Hubbard U. VASP gives the energies, forces and stresses, and our own optimiser moves the atoms and the cell, with the stress corrected for the finite cutoff."}, "values": {"volume_Å3_per_atom": 11.97, "density_g_per_cm3": 5.81, "formation_energy_eV_per_atom": -0.487, "band_gap_eV": 1.34, "least_direct_gap_eV": 1.34, "magnetic_order": "none"}, "structure": {"cell": {"a": 4.575}, "sites": [["Ga", "4a", 0, 0, 0], ["N", "4c", 0.25, 0.25, 0.25]], "relaxed_in": "rVV10", "starting_structure": "a calculated one from the Open Quantum Materials Database", "before_relaxation": {"space_group": "F-43m", "cell": {"a": 4.516}, "sites": [["Ga", "4a", 0, 0, 0], ["N", "4c", 0.25, 0.25, 0.25]]}}, "notes_on_the_results": {"notes": ["Relaxed GaN: space group F-43m, 2 atoms in the primitive cell, 11.97 Å³ per atom, 5.81 g/cm³", "Neighbours: Ga has 4 N at 1.98 Å [GaN₄ tetrahedron]. N has 4 Ga at 1.98 Å. The shortest Ga–Ga distance is 3.24 Å.", "Formation energy: −0.487 eV per atom, from α-Ga (space group Cmce) and N₂ molecules.", "Magnetism: no moments survive from a start with parallel spins.", "Band gap (rVV10): 1.34 eV, direct, at Γ."]}, "run_times": {"this_calculation": ["VASP, rVV10 single point, 2 runs (2 atoms): 10 s (6×6×6 k-mesh, spin-polarised, light settings) and 10 s (9×9×9 k-mesh) on 16 vCPUs (Intel Xeon).", "The learned potential PET-OMat, finite-difference Hessian to precondition DFT's relaxation (2 atoms): 7 s on 4 vCPUs (AMD EPYC).", "VASP, rVV10 relaxation (2 atoms, 6×6×6 k-mesh, 3 steps): 17 s on 16 vCPUs (AMD EPYC).", "VASP, rVV10 single point with band energies (2 atoms, 7×7×7 k-mesh, bands at 98 k-points): 13 s on 16 vCPUs (Intel Xeon).", "Together these used 14 vCPU-minutes."]}}